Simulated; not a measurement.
{"formula": "Nb2IrPd", "space_group": "P4/mmm", "property": "orbital make-up of the electronic states", "method": {"name": "r²SCAN, with Löwdin's projections of the states", "program": "our DFT code", "known_error": "In our tests on 61 crystals, our DFT code and VASP agreed within 0.05 eV on a centre and 1 point on a share nine times in ten, but another choice of orbitals often changes a share by 10 to 60% of itself, and typically moves a centre by 0.1 eV, or by 0.3 for an early metal's d and 0.7 for a metal's p."}, "notes": ["Our DFT code projects the states on free atoms' orbitals, made orthogonal by Löwdin's method, and our own script averages over energy, so counts and shares are approximate.", "A shell's centre is the mean energy of the middle 80% of its filled states, over all its element's atoms, and its marks are the means around their 10% and 90% points. Its count includes its share of the bonds, so a formally empty shell has one too.", "Energies are from the Fermi level, and states are counted down to −12 eV, or −17 for Nb 4d. A shell may have gaps between its marks, so its centre is a mean and needn't be a level. Weight in a distant band can pull a mark far out, and the centre too.", "Densities of states are of both spins, and are converged to about 5%, except beside narrow peaks and in dips. Those at the Fermi level are averaged over about 0.1 eV, so beside a steep edge they take in its tail.", "The rest of the states lies in shells that aren't named, such as most elements' outer s, or in no orbital, as between the atoms. Most metals' empty p shells aren't projected on, so their neighbours' counts and shares take in part of that weight.", "These states are calculated without spin–orbit coupling, which would split Ir 5d."], "values": {"filled_shells": {"Nb 4d": {"electrons_per_atom": 4.2, "centre_eV": -2.49, "lower_mark_eV": -5.3, "upper_mark_eV": -0.4}, "Ir 5d": {"electrons_per_atom": 7.8, "centre_eV": -3.46, "lower_mark_eV": -5.4, "upper_mark_eV": -1.3}, "Pd 4d": {"electrons_per_atom": 9.2, "centre_eV": -3.66, "lower_mark_eV": -5.0, "upper_mark_eV": -1.9}}, "states_at_the_fermi_level_per_eV_per_atom": 0.78, "mean_states_per_eV_per_atom_in_ranges_from_the_fermi_level": {"−1.5 to 0 eV": 0.94, "−0.3 to 0 eV": 0.77, "0 to 0.3 eV": 0.7, "0 to 1.5 eV": 0.7}, "shares_at_the_fermi_level_percent": {"Nb 4d": 67, "Ir 5d": 13, "Pd 4d": 7, "the rest": 13}, "states_at_the_fermi_level_per_eV_per_atom_of_its_element": {"Nb 4d": 1.05, "Ir 5d": 0.4, "Pd 4d": 0.21}}, "structure": {"cell": {"a": 2.828, "c": 8.002}, "sites": [["Nb", "2g", 0, 0, 0.2411], ["Ir", "1c", 0.5, 0.5, 0], ["Pd", "1d", 0.5, 0.5, 0.5]], "relaxed_in": "r²SCAN", "starting_structure": "a calculated one from the Alexandria database"}, "ground_state": {"method": "r²SCAN", "program": "our DFT code", "energy_above_hull_meV_per_atom": 38, "magnetic_order": "none"}, "notes_on_the_results": {"notes": ["Within 1.5 eV of the Fermi level the density of states, per eV and atom and averaged over about 0.1 eV, is highest (1.32) at −1.05 eV. Within 1.5 eV of the Fermi level it is lowest (0.52) at +0.45 eV."]}, "run_times": {"this_property": ["Our DFT code, r²SCAN single point with density of states (4 atoms, 845 k-points, 4,232-point k-mesh for the density of states): 24 s on 4 vCPUs (AMD EPYC)."]}}